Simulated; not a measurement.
{"formula": "MgPd6Pt2", "space_group": "P4_2/mnm", "property": "optical response and colour of a metal", "method": {"name": "r²SCAN", "program": "dft", "known_error": "In our tests on 21 metals, its reflectance near 633 nm missed the measured one by 4 percentage points in the median, but by 19 to 28 in copper, TiN and AuAl₂, and in an earlier test by 38 in VN."}, "notes": ["The spectrum is that of independent particles, without local fields or spin–orbit coupling. The free electrons' damping isn't calculated, but taken as 0.1 eV. The transitions between bands are smeared by 0.1 eV, and their lifetimes, which would smooth peaks and dips, are left out.", "A reflectance is a flat surface's at normal incidence, and the colour is that of its mirror reflection in daylight. They and ε are means over polarisations. The film is free-standing and has that mean ε, and the sunlight is AM1.5G. The sphere is far smaller than the wavelength, and a value for a range is a mean over photon energy.", "The lowest plasmon is taken as the first energy at which ε₁ rises through zero with an ε₂ under 2, or under 5 if that zero is sharp."], "values": {"unscreened_plasma_energy_of_free_electrons_eV": 4.68, "least_unscreened_plasma_energy_over_polarisations_eV": 4.55, "polarisation_of_plasmon_and_onset": "none, as they are those of the mean ε", "lowest_plasmon_eV": null, "interband_onset_eV": null, "reflectance_percent": {"450 nm": 63, "550 nm": 68, "633 nm": 71, "650 nm": 72}, "permittivity_at_633_nm": {"ε1": -15, "ε2": 19}, "interband_ε2": {"0.5 eV": 112, "0.75 eV": 68, "1 eV": 48, "1.25 eV": 37, "1.5 eV": 29, "2 eV": 18, "3 eV": 11, "5 eV": 5.1}, "plasmonic_quality_−ε1/ε2_at_633_nm": 0.78, "colour_CIELAB": {"L*": 86, "a*": 0, "b*": 4, "C*": 4}, "sunlight_absorbed_by_an_opaque_piece_percent": 27, "daylight_through_a_10_nm_film_percent": 23, "width_of_hyperbolic_range_eV": 0.0, "absorption_of_a_small_sphere_in_water_um2_per_um3": {"400 to 700 nm": 16, "700 to 1350 nm": 3.1}, "mean_interband_ε2_from_800_to_2500_nm": 53}, "structure": {"cell": {"a": 8.299, "c": 3.929}, "sites": [["Mg", "2a", 0, 0, 0], ["Pd", "4f", 0.3376, 0.3376, 0], ["Pd", "8i", 0.0039, 0.3315, 0], ["Pt", "4g", 0.3315, 0.6685, 0]], "relaxed_in": "r²SCAN", "starting_structure": "a calculated one from the Alexandria database"}, "ground_state": {"method": "r²SCAN", "program": "dft", "energy_above_hull_meV_per_atom": 16, "magnetic_order": "none"}, "notes_on_the_results": {"notes": ["The free electrons' plasma energy is 4.68 eV (4.7 across c and 4.6 along c). The mean ε₁ first rises through zero at 7.49 eV, but with an ε₂ of 2.1 that is too damped to count as a plasmon. With such a loss a zero counts only if its width is under a fifth of its energy, and this one's width is 3.57 eV. The mean ε has no plasmon up to 24 eV.", "The mean ε₂ of the transitions between bands is already over 1 at 0.3 eV, the lowest energy that is looked at, so no onset is given.", "At 633 nm, depending on the polarisation, it reflects 70% across c and 73% along c, a contrast of 4 points by the unrounded values.", "The absorption of a small sphere of it in water has no strong, clear peak between 0.5 and 5 eV, but rises to 97 μm² per μm³ by 5 eV. The sphere's plasmon needs ε₁ near −3.5 and a small ε₂."]}, "run_times": {"this_property": ["r²SCAN single point with independent-particle optics (18 atoms, 216 k-points, 320 bands, k·p interpolation between the k-points): 14 min on 4 vCPUs (Intel Xeon)."]}}